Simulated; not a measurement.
{"property": "XPS core-level shifts at a defect", "host": "bixbyite In₂O₃", "formula": "In2O3", "space_group": "Ia-3", "defect": "Hf on a site of In next to Mg on a site of In", "symbol": "Hf_In–Mg_In(0)", "charge": 0, "series": ["Core-level shifts of Hf in bixbyite In₂O₃", "Core-level shifts of Mg in bixbyite In₂O₃", "Core-level shifts of the host's atoms around a guest on a site of In next to Mg on a site of In in bixbyite In₂O₃"], "method": "Every value is calculated by DFT, and not measured, in the plane-wave PAW program VASP 6.6.1. The cell has 160 sites, on a lattice from r²SCAN in our DFT code, with one mean-value k-point, a cutoff of 410 eV and the PAW files Hf_sv_GW, In_d, Mg_GW and O. The start is the lowest state of this charge in an earlier search of many sites, shapes and spins, in r²SCAN and HSE06. Its relaxation is in the meta-GGA r²SCAN, as a closed shell. That state's bonds, charges and core levels are used to choose at most three atoms, within 5.5 Å of the defect. On that structure, r²SCAN, the screened hybrid HSE06 and the GGA PBEsol give each one's binding energy as the difference of two total energies (ΔSCF), without and with a whole core hole. Its electron leaves the cell, the valence electrons relax, and the atoms and the other core electrons are held. The hole has no spin, and there is no spin–orbit coupling. Such an energy holds a constant of the PAW file, so only its shift is given, from a reference in the same supercell. Our own code aligns each cell with the perfect one by its far atoms' core levels, and takes out the potential of a charged defect's images, as Kumagai and Oba's point charges (Phys. Rev. B 89, 195205) in the crystal's calculated static permittivity. Bader charges are from critic2, with the smooth valence density summed in the whole density's basins, so they can differ from all-electron ones. The warm-ups start from neutral atoms' density, which in a charged cell draws a harmless warning from VASP's mixer (BRMIX).", "definitions": "A positive shift is to a higher binding energy. It's that between two peaks of one sample, with one Fermi level, in the limit of few defects. A defect that moves the Fermi level also moves all the peaks together, which isn't counted. A charged defect's own potential is counted, with no screening by free carriers or by a nearby defect of the other sign. The initial-state part is from the Kohn–Sham core level in the ground state, and the screening part is the rest, which is negative where the electrons screen the hole better than at the reference. The final state is the one that an SCF with a closed shell reached, and there are no satellites, widths or intensities. Few atoms lie beside a dilute defect, so a shift doesn't show that its peak could be seen. A small v is a vacancy.", "lab_check": "This method missed its lab check, whose mark was a mean miss of 25%. On 36 shifts of a host's atom with one or two known bonds changed, r²SCAN's mean miss was 0.63 eV, or 56% of the measured shifts' mean size (59% in HSE06 and 52% in PBEsol). Of the 34 that were measured at 0.3 eV or more, it gave 33 the right sign and 1 almost no shift, but it gave the smaller shift of Si–H in silicon the wrong sign. All are lines of O, C, Si, Ge or As, so no metal's line was checked, and none was measured at a lone defect in a bulk crystal. They are of the same bond at a surface, at an interface or in a film, where its strain, screening and charge differ. Our shift was too large in 13 of the 14 where our defect was charged (mostly O–H), and too small in 15 of the 22 where it was neutral. On 6 shifts between two forms of a guest, mostly in heavily doped or implanted samples, r²SCAN's mean miss was 2.55 eV (89%), with every sign right. Most of that miss is from two shifts in SiO₂ between forms of opposite charge, which it made about 2.5 times too large.", "known_error": "In our tests in r²SCAN, a cell about twice as large moved 35 shifts at 16 charged defects by a mean 0.02 eV (1.5% of their mean size) and at most 0.08, and 12 shifts at 6 neutral ones by a mean 0.04 eV (6%) and at most 0.15, at a deep defect in silicon. A cutoff of 600 eV with harder PAW files for the light elements moved 20 shifts by a mean 0.01 eV (0.7%). Like atoms' core levels in the perfect cells differ by up to 0.04 eV, and mostly by under 0.01, so a shift of under 0.1 eV means little. Searching 61 defects again, with three times the random moves, found a lower state at 7 of their 183 stable charges (4%).", "notes": ["In our tests on a few gas molecules, this PAW file for Hf, with its frozen core, made Hf 4f shifts from the HfO₂ molecule's line about 0.3 eV (19%) larger than all-electron ΔSCF's in PySCF.", "In our test on one pair of gas molecules, the frozen core of this PAW file for Mg made the Mg 2p shift 13% larger than all-electron ΔSCF's in PySCF."], "lines": [{"line": "Hf 4f", "atom": "Hf1", "which": "the defect's own Hf", "neighbours_in_r²SCAN": "6 O at 2.04 to 2.18 Å", "Bader_charge_in_r²SCAN_e": 2.62, "against": "the line of Hf_In(+1) in the same crystal", "shift_eV": {"r²SCAN": -0.44, "HSE06": -0.45, "PBEsol": -0.42}, "agreement_between_methods": "The three methods agree on the sign. They span 0.03 eV, or 7% of their mean size.", "parts_in_r²SCAN_eV": {"initial_state": -0.45, "screening": 0.01}, "alignment_and_images_included_in_r²SCAN_eV": -0.37, "reference_sites_in_r²SCAN": [{"neighbours": "6 O at 2.06 to 2.17 Å", "Bader_charge_e": 2.62}]}, {"line": "Mg 2p", "atom": "Mg2", "which": "the defect's own Mg", "neighbours_in_r²SCAN": "6 O at 2.11 to 2.25 Å", "Bader_charge_in_r²SCAN_e": 1.7, "against": "the line of Mg_In(-1) in the same crystal", "shift_eV": {"r²SCAN": 0.53, "HSE06": 0.54, "PBEsol": 0.51}, "agreement_between_methods": "The three methods agree on the sign. They span 0.03 eV, or 6% of their mean size.", "parts_in_r²SCAN_eV": {"initial_state": 0.51, "screening": 0.02}, "alignment_and_images_included_in_r²SCAN_eV": 0.29, "reference_sites_in_r²SCAN": [{"neighbours": "6 O at 2.15 Å", "Bader_charge_e": 1.7}]}, {"line": "O 1s", "atom": "O8", "which": "the O whose bonds the defect changes most, or one of several such, which is on or near a site of its own, 2.1 Å from the nearest part of the defect", "neighbours_in_r²SCAN": "1 Hf at 2.12 Å, 2 In at 2.13 to 2.21 Å and 1 Mg at 2.20 Å", "Bader_charge_in_r²SCAN_e": -1.36, "against": "the line of O in the perfect crystal", "shift_eV": {"r²SCAN": -0.06, "HSE06": -0.07, "PBEsol": -0.08}, "agreement_between_methods": "The three methods agree that it's within 0.1 eV of zero. They span 0.02 eV.", "parts_in_r²SCAN_eV": {"initial_state": -0.3, "screening": 0.24}, "alignment_and_images_included_in_r²SCAN_eV": -0.09, "reference_sites_in_r²SCAN": [{"neighbours": "4 In at 2.13 to 2.23 Å", "Bader_charge_e": -1.29}]}], "structure_in_r²SCAN": {"shape": "One Hf lies on a 6-fold site of In, with 6 O at 2.04 to 2.18 Å. One Mg lies on a 6-fold site of In, with 6 O at 2.11 to 2.25 Å. Those two atoms are 3.32 Å apart. The site of In that holds Hf is of kind 2 of 2, which has 6 O at 2.13 to 2.23 Å in the perfect crystal. The site of In that holds Mg is of kind 1 of 2, which has 6 O at 2.18 Å in the perfect crystal.", "largest_force_eV_per_Å": 0.03, "triplet_above_the_closed_shell_at_this_structure_and_k_point_eV": 2.35, "nearest_and_most_shifted_atoms": {"columns": "atom, x, y and z (Å from the defect's middle), Bader charge (e), and initial-state shift (eV; Hf 4f, In 3d, Mg 2p and O 1s) from its own site in the perfect crystal, or for one of the defect's own atoms from its reference", "rows": ["Hf1 1.088 0.010 -1.256 +2.62 -0.45", "Mg2 -1.088 -0.010 1.256 +1.70 +0.51", "O3 0.424 1.280 0.200 -1.34 -0.17", "O4 2.638 -0.893 -0.241 -1.32 +0.10", "O5 2.621 0.916 -2.368 -1.32 +0.06", "O6 -2.461 -1.326 2.173 -1.33 -0.51", "O7 0.423 -1.266 -2.810 -1.32 +0.12", "O8 -0.075 -1.371 -0.141 -1.36 -0.30", "O9 -1.995 1.401 2.559 -1.33 -0.50", "O10 0.266 -0.934 2.615 -1.33 -0.43", "O11 -2.362 0.948 -0.165 -1.33 -0.41", "O12 -0.072 1.401 -2.473 -1.32 +0.05", "In13 -3.225 -0.006 3.736 +1.92 -0.17", "In14 -1.057 -2.497 3.400 +1.92 -0.15", "In15 -3.560 2.169 1.252 +1.92 -0.15", "In16 1.441 -2.170 1.250 +1.93 +0.00"]}, "references": {"Hf_In(+1)": "One Hf lies on a 6-fold site of In, with 6 O at 2.06 to 2.17 Å. The site of In that holds Hf is of kind 2 of 2, which has 6 O at 2.13 to 2.23 Å in the perfect crystal.", "Mg_In(-1)": "One Mg lies on a 6-fold site of In, with 6 O at 2.15 Å. The site of In that holds Mg is of kind 1 of 2, which has 6 O at 2.18 Å in the perfect crystal."}, "primitive_cell_Å": ["5.0785 5.0785 5.0785", "5.0785 -5.0785 -5.0785", "-5.0785 5.0785 -5.0785"], "supercell_matrix": [[-1, 1, 0], [-1, -1, -2], [-1, -2, -1]], "nearest_image_Å": 14.4}, "run_times": ["r²SCAN relaxation in VASP, with core levels and a triplet's single point, 3 runs (160 atoms): 756 to 1,427 s each on 16 vCPUs (AMD EPYC, Intel Xeon).", "r²SCAN relaxation of the perfect cell in VASP, with core levels and Bader charges (160 atoms): 545 s on 16 vCPUs (AMD EPYC).", "r²SCAN single point in VASP, and its Bader charges in critic2, 4 runs (160 atoms): 297 to 965 s each on 16 vCPUs (AMD EPYC, Intel Xeon).", "r²SCAN single points without a core hole and with each, in VASP, from a semilocal warm-up, 4 runs (160 atoms): 545 to 1,790 s each on 16 vCPUs (AMD EPYC, Intel Xeon).", "HSE06 single point without a core hole, in VASP, from a semilocal warm-up, 4 runs (160 atoms): 1,614 to 2,681 s each on 16 vCPUs (AMD EPYC, Intel Xeon).", "HSE06 single point with a core hole, in VASP, from a semilocal warm-up, 6 runs (160 atoms): 1,808 to 3,300 s each on 16 vCPUs (AMD EPYC, Intel Xeon).", "PBEsol single points without a core hole and with each, in VASP, from a semilocal warm-up, 4 runs (160 atoms): 446 to 1,134 s each on 16 vCPUs (AMD EPYC, Intel Xeon).", "PBEsol single point without a core hole, in VASP, from a semilocal warm-up (160 atoms): 215 s on 16 vCPUs (AMD EPYC)."]}